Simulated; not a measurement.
{"formula": "In3BiTe", "space_group": "P2_1/m", "property": "band gap", "method": {"name": "HSE06, without phonons or spin–orbit coupling, but for the values that name the coupling", "program": "dft", "known_error": "In our tests HSE06 closed several narrow gaps, of up to 0.3 eV, and an optical one of 0.75 eV. A zero can also be false where the real crystal has a lower symmetry."}, "notes": ["The calculation keeps the crystal's symmetry, so it could miss a gap that needs orbitals or charges to order, or atoms to pair."], "caution": "The crystal's structure or ground state is in some doubt; see the notes after the results.", "values": {"band_gap_eV": 0.0, "band_gap_with_spin_orbit_eV": 0.0}, "structure": {"cell": {"a": 7.322, "b": 4.682, "c": 9.878, "beta": 109.85}, "sites": [["In", "2e", 0.0026, 0.25, 0.3947], ["In", "2e", 0.6281, 0.25, 0.6151], ["In", "2e", 0.7003, 0.25, 0.9808], ["Bi", "2e", 0.5499, 0.25, 0.29], ["Te", "2e", 0.0253, 0.25, 0.8273]], "relaxed_in": "r²SCAN+rVV10", "starting_structure": "a calculated one from the Alexandria database"}, "ground_state": {"method": "r²SCAN+rVV10", "program": "dft", "energy_above_hull_meV_per_atom": 81, "band_gap_eV": 0.0, "band_gap_with_spin_orbit_eV": 0.0, "magnetic_order": "none"}, "notes_on_the_results": {"notes": ["The valence and conduction bands overlap, by at least 0.18 eV.", "When HSE06 is made self-consistent with spin–orbit coupling, any gap is still under 0.05 eV.", "The remaining notes are on the crystal's structure and ground state.", "The ground state's bands, in r²SCAN+rVV10, touch or overlap only slightly, and that functional can close a real gap."]}, "run_times": {"this_property": ["HSE06 single point with band energies (10 atoms, 50 k-points, bands at 11 k-points): 32 s on 16 vCPUs (AMD EPYC).", "HSE06+SOC single point with band energies (10 atoms, 50 k-points, bands at 3 k-points): 4.0 min on 32 vCPUs (AMD EPYC).", "Together these used 2.3 vCPU-hours."]}}